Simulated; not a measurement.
{"formula": "NdVO4", "space_group": "I4_1/amd", "property": "the band gap in the modified Becke–Johnson potential, a semilocal stand-in for a hybrid", "method": {"name": "the mBJ potential, starting from the crystal as relaxed in r²SCAN", "program": "VASP 6.6.1", "run_in": "mBJ", "in_general": "Tran and Blaha's potential (2009) is made for gaps. It is self-consistent on the ground state's structure and magnetic order, without spin–orbit coupling. In our tests against measured gaps, it erred by 0.2 eV without bias for 29 common s–p semiconductors, where r²SCAN was 0.55 too low. mBJ averaged 0.7 too low for wide-gap insulators, 0.4 for empty d shells and 1.3 for copper(I). Open d shells can be far off. VASP gives the potential and its levels, and our own scripts find the band edges.", "caveats": ["The authors of mBJ fitted its two parameters to the measured band gaps of 23 solids, and this crystal may have been among them.", "Our PAW files hold the 4f electrons of Nd in the core, as those of a trivalent ion, so its 4f moments and levels are left out unless a method treats that shell by name."]}, "structure": {"origin_choice": 2, "cell": {"a": 7.362, "c": 6.437}, "sites": [["Nd", "4a", 0, 0.75, 0.125], ["V", "4b", 0, 0.25, 0.375], ["O", "16h", 0, 0.0708, 0.2062]], "relaxed_in": "r²SCAN", "starting_structure": "a measured one from the Crystallography Open Database"}, "values": {"band_gap_in_mBJ_in_eV": 3.83, "excess_of_the_least_direct_gap_over_the_band_gap_in_mBJ_in_eV": 0}, "notes_on_the_results": {"notes": ["Band gap in mBJ, by VASP, on the structure that r²SCAN gave: 3.83 eV, direct, at Γ.", "The potential's strength c, which follows from the cell's mean of |∇ρ|/ρ, is 1.43. Becke and Johnson's own potential has c = 1.", "Band gap in r²SCAN itself, by our DFT code in the ground state: 3.38 eV, direct, at Γ."]}, "run_times": {"this_calculation": ["VASP, mBJ ground state and band-edge search (12 atoms, 45 k-points): 4.2 min on 16 vCPUs (AMD EPYC)."]}}